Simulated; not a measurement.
{"formula": "LaScGeO5", "space_group": "C2/c", "property": "elastic stiffness", "method": {"name": "r²SCAN, from the stresses under small strains with the atoms relaxed, at 0 K", "program": "dft", "known_error": "In our tests of r²SCAN on semiconductors and insulators without moments, the bulk modulus was typically 6% from the measured one (167 crystals), and the shear modulus 4%, mostly too high (57)."}, "notes": ["The remaining notes are on the crystal's structure and ground state.", "The gap in r²SCAN is typically 20 to 30% too narrow, by our tests."], "caution": "Some of these results are doubtful; see the notes after them.", "structure": {"cell": {"a": 6.872, "b": 9.302, "c": 7.276, "beta": 111.63}, "sites": [["La", "4e", 0, 0.3281, 0.25], ["Sc", "4a", 0, 0, 0], ["Ge", "4e", 0, 0.6785, 0.25], ["O", "4e", 0, 0.087, 0.25], ["O", "8f", 0.1109, 0.2124, 0.6165], ["O", "8f", 0.1757, 0.4372, 0.9249]], "relaxed_in": "r²SCAN", "starting_structure": "a calculated one from the Alexandria database"}, "values": {"bulk_modulus_GPa": null, "shear_modulus_GPa": null, "young_modulus_GPa": null, "poisson_ratio": null, "elastically_stable": null, "elastic_constants_GPa": null, "density_g_per_cm3": 5.17}, "ground_state": {"method": "r²SCAN", "program": "dft", "energy_above_hull_meV_per_atom": 9, "magnetic_order": "none"}, "notes_on_the_results": {"notes": ["Two cells with opposite strains lie on average 0.11 meV per atom lower than they would if their stress were linear in the strain, so the stresses give no reliable elastic constants. That happens where the structure is a shallow saddle at 0 K, so that a small strain of either sign tips its atoms off their places.", "A linear fit to the stresses all the same gives, in GPa, C₁₁ = 196, C₁₂ = 80.8, C₁₃ = 56.7, C₂₂ = 279, C₂₃ = 89.4, C₃₃ = 190, C₄₄ = −12.5, C₅₅ = 65.6, C₆₆ = 18.2, C₁₅ = 40.4, C₂₅ = 4.0, C₃₅ = −7.0, C₄₆ = 66.5 (atoms relaxed under strains of about 1%, x along a and y in the plane of a and b). By those the crystal would be mechanically unstable. These numbers may be far off, and don't count as results."]}, "run_times": {"this_property": ["r²SCAN relaxation in a fixed cell for the elastic constants, 9 runs (16 atoms, 100 k-points): from 9 s (1 step) to 39 s (6 steps) on 16 vCPUs (AMD EPYC), summing to 3.5 min."]}}